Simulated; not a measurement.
{"material": "Si₀.₅Ge₀.₅/Si₀.₈₁₂₅Ge₀.₀₆₂₅Sn₀.₁₂₅ on Ge(001)", "family": "junctions of silicon, germanium and tin", "design": {"substrate": "Ge", "face": "001", "first": "Si0.5Ge0.5", "second": "Si0.8125Ge0.0625Sn0.125"}, "junction": "Si₀.₅Ge₀.₅/Si₀.₈₁₂₅Ge₀.₀₆₂₅Sn₀.₁₂₅ on Ge(001)", "substrate": "Ge", "face": "001", "method": "VASP 6.6.1, with our DFT code for larger cells. Each layer is strained to the substrate's lattice and relaxed in r²SCAN+rVV10. Its band edges are HSE06's, plus the shift that spin–orbit coupling gives the valence edge in r²SCAN. A superlattice of the two, relaxed in r²SCAN, lines them up. An alloy's conduction edge is the centre of its lowest unfolded valley. An alloy's valence edge comes from the centre of its cell's three top levels, split again by the standard three-band formula, with its parents' calculated splitting under this strain and the cell's own strength of spin–orbit coupling. For both layers, our DFT code then relaxed the small cell and several random ones of 256 atoms in r²SCAN+rVV10, under the same strain, and calculated their levels in HSE06. The random cells' mean edges take the place of the small cell's. They are lined up with that cell by the mean potential at their atoms. The two programs' energies are matched at the small cell's highest filled and lowest empty levels, and our DFT code's unfolded weights are scaled to match VASP's in the small cell. The superlattice, the spin–orbit shift and the structures that are shown are the small cell's. In each random cell, the top levels that the strain leaves within 0.1 eV of the highest are averaged and split again, and a valley's centre leaves out levels over 1 eV above its median.", "check_against_measurements": {"summary": "Against 19 measured junctions on (001), the barrier for holes missed by 0.10 eV on average, which passed narrowly. Most were measured by only one laboratory each, 17 have pure silicon as one side, and only three differ in tin, by up to 10%. The four barriers for electrons all join silicon to alloys with at most 35% germanium, so those in germanium-rich or tin alloys are unchecked, as are junctions of germanium with its tin alloys, the (110) face and the gaps.", "properties": {"barrier for holes": {"bar": "met", "least_change_taken_as_resolved": "0.2 eV"}, "barrier for electrons": {"bar": "missed, with only four measured junctions against the six needed, though those were 0.05 eV off on average", "least_change_taken_as_resolved": "0.2 eV"}}}, "limits": "The atoms are at rest and the interfaces abrupt. Each layer is taken as coherent and uniform, whether or not it could be grown so. This method's gaps are mostly too small, by up to about 0.3 eV in cubic III–V compounds, 0.5 in cubic II–VI ones and 0.9 in ZnO, so it can close a narrow gap that is really open. The random cells' standard errors are only from the scatter between them, and their edges aren't known to have converged with their size. A widely spread valley's centre is only a rough stand-in for a band edge, since real states lie below it. It depends a little on how the two programs' energies are matched, and on how far up its levels are counted. Alloys of very unlike anions can have partly localised states above their valence edge. The check against measurements was made without the larger cells, so it doesn't test that step.", "definition": "A barrier is the step in energy that a carrier meets in passing from the first layer into the second, as the mean of the superlattice's two interfaces. For electrons it is the second layer's conduction edge less the first's, and for holes the first layer's valence edge less the second's.", "barriers_eV": {"HSE06": {"electrons": -0.064, "holes": 0.154}, "HSE06 with spin–orbit coupling": {"electrons": -0.064, "holes": 0.136}}, "alignment_as_calculated": "of type II, with electrons in the second layer and holes in the first, whose edges lie 0.61 eV apart, though its smaller barrier is near enough to zero for the method's error to change the type", "first_layer": {"material": "Si0.5Ge0.5", "cell": "one special quasirandom structure of 32 atoms, and 4 random cells of 256 for its edges", "unstrained_a_by_Vegards_law_A": 5.541, "mean_strain_in_plane_percent": 1.97, "strain_along_growth_axis_percent": -1.7, "mean_tensile_stress_in_plane_GPa": 3.3, "mean_bond_lengths_A": {"Ge–Ge": 2.46, "Si–Ge": 2.417, "Si–Si": 2.378}, "band_gap_eV": {"HSE06": 0.692, "HSE06 with spin–orbit coupling": 0.673}, "standard_errors_of_the_random_cells_mean_eV": {"valence_edge": 0.002, "conduction_edge": 0.001, "gap": 0.002}, "HSE06_valleys_above_conduction_edge_eV": {"Δ": [0.32, 0.32, 0.0], "X": [0.44, 0.44, 0.19], "L": [0.47, 0.47, 0.47, 0.47], "Γ": [1.33]}, "splitting_of_top_two_valence_bands_from_its_parents_under_this_strain_eV": 0.217, "small_cells_own_highest_level_above_the_valence_edge_eV": -0.017, "structure_before_relaxing": {"cell_A": [[7.99, 0.0, 0.0], [0.0, 7.99, 0.0], [0.0, 0.0, 10.881]], "symbols": ["Ge", "Si", "Ge", "Ge", "Ge", "Ge", "Si", "Ge", "Si", "Si", "Si", "Ge", "Si", "Ge", "Ge", "Ge", "Ge", "Si", "Si", "Si", "Ge", "Ge", "Ge", "Si", "Si", "Si", "Ge", "Si", "Si", "Ge", "Si", "Si"], "positions_A": [[0.0, 0.0, 0.68], [1.998, 0.0, 2.04], [1.998, 1.998, 3.4], [0.0, 1.998, 4.76], [0.0, 0.0, 6.121], [1.998, 0.0, 7.481], [1.998, 1.998, 8.841], [0.0, 1.998, 10.201], [0.0, 3.995, 0.68], [1.998, 3.995, 2.04], [1.998, 5.993, 3.4], [0.0, 5.993, 4.76], [0.0, 3.995, 6.121], [1.998, 3.995, 7.481], [1.998, 5.993, 8.841], [0.0, 5.993, 10.201], [3.995, 0.0, 0.68], [5.993, 0.0, 2.04], [5.993, 1.998, 3.4], [3.995, 1.998, 4.76], [3.995, 0.0, 6.121], [5.993, 0.0, 7.481], [5.993, 1.998, 8.841], [3.995, 1.998, 10.201], [3.995, 3.995, 0.68], [5.993, 3.995, 2.04], [5.993, 5.993, 3.4], [3.995, 5.993, 4.76], [3.995, 3.995, 6.121], [5.993, 3.995, 7.481], [5.993, 5.993, 8.841], [3.995, 5.993, 10.201]]}, "structure_after_relaxing": {"cell_A": [[7.99, 0.0, 0.0], [0.0, 7.99, 0.0], [0.0, 0.0, 10.894]], "symbols": ["Ge", "Si", "Ge", "Ge", "Ge", "Ge", "Si", "Ge", "Si", "Si", "Si", "Ge", "Si", "Ge", "Ge", "Ge", "Ge", "Si", "Si", "Si", "Ge", "Ge", "Ge", "Si", "Si", "Si", "Ge", "Si", "Si", "Ge", "Si", "Si"], "positions_A": [[0.0, 0.0, 0.74], [2.014, -0.028, 2.07], [2.028, 2.013, 3.378], [-0.031, 2.029, 4.745], [0.0, -0.0, 6.132], [2.016, 0.031, 7.519], [2.029, 2.015, 8.878], [0.031, 2.028, 10.237], [-0.0, 3.995, 0.733], [2.012, 4.024, 2.015], [2.029, 5.978, 3.378], [0.031, 5.961, 4.745], [0.0, 3.995, 6.128], [2.013, 3.964, 7.46], [2.028, 5.976, 8.878], [-0.031, 5.962, 10.237], [3.995, -0.0, 0.68], [5.976, 0.028, 2.07], [5.962, 2.013, 3.378], [4.023, 2.028, 4.743], [3.995, -0.0, 6.072], [5.975, -0.031, 7.519], [5.962, 2.015, 8.878], [3.966, 2.028, 10.234], [3.995, 3.995, 0.679], [5.978, 3.966, 2.015], [5.962, 5.977, 3.378], [3.967, 5.962, 4.743], [3.995, 3.995, 6.073], [5.977, 4.026, 7.46], [5.962, 5.976, 8.878], [4.024, 5.962, 10.234]]}}, "second_layer": {"material": "Si0.8125Ge0.0625Sn0.125", "cell": "one special quasirandom structure of 32 atoms, and 4 random cells of 256 for its edges", "unstrained_a_by_Vegards_law_A": 5.583, "mean_strain_in_plane_percent": 1.2, "strain_along_growth_axis_percent": -1.09, "mean_tensile_stress_in_plane_GPa": 2.0, "mean_bond_lengths_A": {"Ge–Sn": 2.566, "Si–Ge": 2.43, "Si–Si": 2.385, "Si–Sn": 2.55, "Sn–Sn": 2.702}, "band_gap_eV": {"HSE06": 0.782, "HSE06 with spin–orbit coupling": 0.745}, "standard_errors_of_the_random_cells_mean_eV": {"valence_edge": 0.012, "conduction_edge": 0.003, "gap": 0.009}, "HSE06_valleys_above_conduction_edge_eV": {"Δ": [0.2, 0.2, 0.0], "X": [0.31, 0.31, 0.14], "L": [0.73, 0.73, 0.73, 0.73], "Γ": [1.81]}, "splitting_of_top_two_valence_bands_from_its_parents_under_this_strain_eV": 0.119, "small_cells_own_highest_level_above_the_valence_edge_eV": 0.031, "structure_before_relaxing": {"cell_A": [[7.99, 0.0, 0.0], [0.0, 7.99, 0.0], [0.0, 0.0, 11.041]], "symbols": ["Si", "Si", "Si", "Si", "Si", "Si", "Si", "Si", "Si", "Si", "Si", "Si", "Si", "Si", "Si", "Si", "Si", "Ge", "Sn", "Si", "Si", "Si", "Ge", "Si", "Si", "Sn", "Si", "Sn", "Si", "Si", "Si", "Sn"], "positions_A": [[0.0, 0.0, 0.69], [1.998, 0.0, 2.07], [1.998, 1.998, 3.45], [0.0, 1.998, 4.831], [0.0, 0.0, 6.211], [1.998, 0.0, 7.591], [1.998, 1.998, 8.971], [0.0, 1.998, 10.351], [0.0, 3.995, 0.69], [1.998, 3.995, 2.07], [1.998, 5.993, 3.45], [0.0, 5.993, 4.831], [0.0, 3.995, 6.211], [1.998, 3.995, 7.591], [1.998, 5.993, 8.971], [0.0, 5.993, 10.351], [3.995, 0.0, 0.69], [5.993, 0.0, 2.07], [5.993, 1.998, 3.45], [3.995, 1.998, 4.831], [3.995, 0.0, 6.211], [5.993, 0.0, 7.591], [5.993, 1.998, 8.971], [3.995, 1.998, 10.351], [3.995, 3.995, 0.69], [5.993, 3.995, 2.07], [5.993, 5.993, 3.45], [3.995, 5.993, 4.831], [3.995, 3.995, 6.211], [5.993, 3.995, 7.591], [5.993, 5.993, 8.971], [3.995, 5.993, 10.351]]}, "structure_after_relaxing": {"cell_A": [[7.99, 0.0, 0.0], [0.0, 7.99, 0.0], [0.0, 0.0, 11.044]], "symbols": ["Si", "Si", "Si", "Si", "Si", "Si", "Si", "Si", "Si", "Si", "Si", "Si", "Si", "Si", "Si", "Si", "Si", "Ge", "Sn", "Si", "Si", "Si", "Ge", "Si", "Si", "Sn", "Si", "Sn", "Si", "Si", "Si", "Sn"], "positions_A": [[0.055, 0.004, 0.617], [1.962, 0.029, 2.077], [1.966, 1.994, 3.488], [0.134, 1.99, 4.961], [0.046, 0.007, 6.233], [1.963, 0.011, 7.62], [1.976, 1.977, 8.969], [0.052, 1.983, 10.335], [0.138, 3.99, 0.541], [1.948, 3.962, 2.073], [1.886, 5.993, 3.35], [0.036, 6.015, 4.844], [0.029, 3.997, 6.213], [1.962, 3.979, 7.619], [1.883, 6.003, 8.846], [0.046, 6.004, 10.285], [3.95, 0.087, 0.747], [6.036, -0.052, 1.971], [5.996, 1.918, 3.615], [3.845, 1.987, 4.977], [3.956, 0.089, 6.358], [6.031, 0.012, 7.577], [6.015, 1.997, 9.005], [3.941, 1.975, 10.351], [3.845, 3.887, 0.675], [6.026, 4.06, 1.969], [6.119, 6.092, 3.459], [3.975, 6.009, 4.847], [3.969, 3.911, 6.337], [6.03, 3.982, 7.574], [6.11, 5.99, 8.877], [3.958, 6.0, 10.296]]}}, "superlattice_before_relaxing": {"cell_A": [[7.99, 0.0, 0.0], [0.0, 7.99, 0.0], [0.0, 0.0, 32.908]], "symbols": ["Ge", "Si", "Ge", "Ge", "Ge", "Ge", "Si", "Ge", "Si", "Si", "Si", "Ge", "Si", "Ge", "Ge", "Ge", "Ge", "Si", "Si", "Si", "Ge", "Ge", "Ge", "Si", "Si", "Si", "Ge", "Si", "Si", "Ge", "Si", "Si", "Ge", "Si", "Ge", "Ge", "Si", "Si", "Si", "Ge", "Ge", "Si", "Si", "Si", "Si", "Si", "Ge", "Si", "Si", "Si", "Si", "Si", "Si", "Si", "Si", "Si", "Si", "Si", "Si", "Si", "Si", "Si", "Si", "Si", "Si", "Ge", "Sn", "Si", "Si", "Si", "Ge", "Si", "Si", "Sn", "Si", "Sn", "Si", "Si", "Si", "Sn", "Si", "Si", "Si", "Si", "Si", "Si", "Si", "Si", "Si", "Ge", "Sn", "Si", "Si", "Sn", "Si", "Sn"], "positions_A": [[0.0, 0.0, 0.74], [2.014, 7.962, 2.07], [2.028, 2.013, 3.378], [7.959, 2.029, 4.745], [0.0, 7.99, 6.132], [2.016, 0.031, 7.519], [2.029, 2.015, 8.878], [0.031, 2.028, 10.237], [0.0, 3.995, 0.733], [2.012, 4.024, 2.015], [2.029, 5.978, 3.378], [0.031, 5.961, 4.745], [0.0, 3.995, 6.128], [2.013, 3.964, 7.46], [2.028, 5.976, 8.878], [7.959, 5.962, 10.237], [3.995, 7.99, 0.68], [5.976, 0.028, 2.07], [5.962, 2.013, 3.378], [4.023, 2.028, 4.743], [3.995, 0.0, 6.072], [5.975, 7.96, 7.519], [5.962, 2.015, 8.878], [3.966, 2.028, 10.234], [3.995, 3.995, 0.679], [5.978, 3.966, 2.015], [5.962, 5.977, 3.378], [3.967, 5.962, 4.743], [3.995, 3.995, 6.073], [5.977, 4.026, 7.46], [5.962, 5.976, 8.878], [4.024, 5.962, 10.234], [0.0, 0.0, 11.634], [2.014, 7.962, 12.964], [2.028, 2.013, 14.272], [7.959, 2.029, 15.639], [0.0, 3.995, 11.627], [2.012, 4.024, 12.91], [2.029, 5.978, 14.272], [0.031, 5.961, 15.639], [3.995, 7.99, 11.574], [5.976, 0.028, 12.964], [5.962, 2.013, 14.272], [4.023, 2.028, 15.637], [3.995, 3.995, 11.573], [5.978, 3.966, 12.91], [5.962, 5.977, 14.272], [3.967, 5.962, 15.637], [0.055, 0.004, 16.958], [1.962, 0.029, 18.419], [1.966, 1.994, 19.829], [0.134, 1.99, 21.303], [0.046, 0.007, 22.574], [1.963, 0.011, 23.962], [1.976, 1.977, 25.31], [0.052, 1.983, 26.677], [0.138, 3.99, 16.883], [1.948, 3.962, 18.414], [1.886, 5.993, 19.691], [0.036, 6.015, 21.186], [0.029, 3.997, 22.554], [1.962, 3.979, 23.96], [1.883, 6.003, 25.188], [0.046, 6.004, 26.626], [3.95, 0.087, 17.088], [6.036, 7.938, 18.312], [5.996, 1.918, 19.956], [3.845, 1.987, 21.318], [3.956, 0.089, 22.7], [6.031, 0.012, 23.919], [6.015, 1.997, 25.346], [3.941, 1.975, 26.692], [3.845, 3.887, 17.016], [6.026, 4.06, 18.31], [6.119, 6.092, 19.8], [3.975, 6.009, 21.189], [3.969, 3.911, 22.678], [6.03, 3.982, 23.916], [6.11, 5.99, 25.218], [3.958, 6.0, 26.637], [0.055, 0.004, 28.002], [1.962, 0.029, 29.463], [1.966, 1.994, 30.874], [0.134, 1.99, 32.347], [0.138, 3.99, 27.927], [1.948, 3.962, 29.458], [1.886, 5.993, 30.736], [0.036, 6.015, 32.23], [3.95, 0.087, 28.132], [6.036, 7.938, 29.356], [5.996, 1.918, 31.0], [3.845, 1.987, 32.362], [3.845, 3.887, 28.06], [6.026, 4.06, 29.354], [6.119, 6.092, 30.844], [3.975, 6.009, 32.233]]}, "superlattice_after_relaxing": {"cell_A": [[7.99, 0.0, 0.0], [0.0, 7.99, 0.0], [0.0, 0.0, 32.908]], "symbols": ["Ge", "Si", "Ge", "Ge", "Ge", "Ge", "Si", "Ge", "Si", "Si", "Si", "Ge", "Si", "Ge", "Ge", "Ge", "Ge", "Si", "Si", "Si", "Ge", "Ge", "Ge", "Si", "Si", "Si", "Ge", "Si", "Si", "Ge", "Si", "Si", "Ge", "Si", "Ge", "Ge", "Si", "Si", "Si", "Ge", "Ge", "Si", "Si", "Si", "Si", "Si", "Ge", "Si", "Si", "Si", "Si", "Si", "Si", "Si", "Si", "Si", "Si", "Si", "Si", "Si", "Si", "Si", "Si", "Si", "Si", "Ge", "Sn", "Si", "Si", "Si", "Ge", "Si", "Si", "Sn", "Si", "Sn", "Si", "Si", "Si", "Sn", "Si", "Si", "Si", "Si", "Si", "Si", "Si", "Si", "Si", "Ge", "Sn", "Si", "Si", "Sn", "Si", "Sn"], "positions_A": [[0.057, -0.028, 0.734], [1.987, 7.956, 2.17], [1.988, 2.026, 3.43], [7.947, 2.034, 4.806], [-0.008, 7.983, 6.166], [2.02, 0.028, 7.54], [2.031, 2.016, 8.901], [0.023, 2.033, 10.256], [0.032, 4.03, 0.679], [1.986, 4.037, 2.062], [2.025, 5.97, 3.439], [0.014, 5.957, 4.771], [-0.009, 4.002, 6.166], [2.018, 3.966, 7.478], [2.032, 5.972, 8.906], [7.951, 5.954, 10.262], [3.936, 8.083, 0.803], [6.001, 0.043, 2.061], [5.996, 2.016, 3.388], [4.03, 2.033, 4.737], [4.002, 0.005, 6.083], [5.97, 7.958, 7.548], [5.962, 2.019, 8.894], [3.977, 2.032, 10.252], [3.958, 3.907, 0.75], [6.0, 3.953, 1.995], [5.961, 5.976, 3.361], [3.98, 5.959, 4.761], [4.004, 3.991, 6.086], [5.972, 4.027, 7.484], [5.957, 5.969, 8.899], [4.032, 5.954, 10.258], [-0.018, 0.002, 11.641], [2.02, 7.963, 12.915], [2.045, 1.974, 14.25], [8.001, 1.978, 15.627], [-0.007, 3.989, 11.663], [2.018, 4.015, 12.925], [2.034, 6.007, 14.225], [0.091, 6.003, 15.64], [4.014, 7.989, 11.574], [5.97, 0.026, 13.001], [5.951, 2.0, 14.33], [3.986, 1.981, 15.691], [4.005, 3.992, 11.603], [5.974, 3.962, 12.968], [5.962, 5.982, 14.333], [3.911, 5.999, 15.647], [0.057, 0.007, 17.017], [1.988, 0.018, 18.415], [2.008, 1.993, 19.812], [0.129, 1.989, 21.241], [0.048, 0.019, 22.545], [1.96, 0.018, 23.94], [1.975, 1.977, 25.289], [0.051, 1.984, 26.648], [0.146, 3.976, 16.944], [1.984, 3.97, 18.412], [1.888, 5.992, 19.694], [0.043, 6.014, 21.186], [0.03, 3.985, 22.527], [1.959, 3.975, 23.941], [1.88, 6.006, 25.162], [0.043, 6.008, 26.598], [3.944, -0.029, 17.019], [6.01, 7.899, 18.303], [5.966, 1.917, 19.905], [3.854, 1.985, 21.321], [3.958, 0.089, 22.693], [6.035, 0.015, 23.897], [6.014, 1.997, 25.324], [3.939, 1.975, 26.667], [3.845, 4.011, 16.948], [6.001, 4.092, 18.3], [6.122, 6.089, 19.822], [3.973, 6.008, 21.192], [3.971, 3.909, 22.673], [6.034, 3.979, 23.895], [6.113, 5.992, 25.19], [3.961, 6.004, 26.612], [0.051, 0.007, 27.972], [1.952, 0.032, 29.43], [1.948, 2.004, 30.829], [0.154, 2.01, 32.352], [0.133, 3.993, 27.888], [1.938, 3.967, 29.414], [1.88, 5.992, 30.694], [0.03, 5.995, 32.179], [3.949, 0.093, 28.11], [6.04, 7.956, 29.334], [6.012, 1.928, 30.995], [3.823, 2.008, 32.293], [3.844, 3.887, 28.032], [6.029, 4.053, 29.322], [6.12, 6.095, 30.797], [3.976, 5.993, 32.172]]}, "run_times": ["r²SCAN+rVV10 relaxation of the 32-atom cell in our DFT code, 2 runs (32 atoms): 17 s each on 16 vCPUs (AMD EPYC, Intel Xeon).", "HSE06 levels of the 32-atom cell in our DFT code, 2 runs (32 atoms): 20 to 21 s each on 16 vCPUs (AMD EPYC, Intel Xeon).", "r²SCAN+rVV10 relaxation of a random cell of 256 atoms in our DFT code, 8 runs (256 atoms): 123 to 174 s each on 32 vCPUs (AMD EPYC, Intel Xeon).", "HSE06 levels of a random cell of 256 atoms in our DFT code, 8 runs (256 atoms): 16 to 22 s each on one H200."]}